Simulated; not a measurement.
{"layers_of": "C", "formula": "C", "series": "Only the coverage changes.", "face": "NiAl(100)", "about": "Part of a network of reactions for the thermal atomic layer deposition of NiAl on itself. The slab was cut from the crystal at rev-vdW-DF2's lattice (a = 2.881 Å), and is 8.6 Å thick, with its lowest 57% of atoms held and Al outermost. In rev-vdW-DF2 its surface energy is 26% above that of the lowest face that was tried, (110), at chemical potentials midway between those of the film's equilibria with its two neighbouring solids. In rev-vdW-DF2's tests of this slab with Cl, CO and an adatom, a finer k-mesh than the energies' moved an energy of adsorption by up to 0.02 eV (1.4%), a wider cell (where the site was the same) by 0.007 eV (0.4%), and more held layers by 0.03 eV (1.9%), where the percentages are of those energies' mean size.", "method": "Plane-wave PAW DFT in our DFT code. rev-vdW-DF2 made the structures and vibrations, from starts that learned potentials proposed, and r²SCAN+rVV10, optB88-vdW and RPBE are single points on those structures. optB88-vdW is close kin to rev-vdW-DF2, so their agreement shows little. RPBE has no dispersion, so it binds large fragments too weakly, to the slab and to each other. A star marks what is adsorbed. Energies are electronic, with no zero-point energy unless they say so. PET-MAD ran with D3 dispersion. The slab is Al48Ni36, with its lowest 48 atoms held, in a cell of 1.00 nm² by 22.5 Å, with a dipole correction. Its k-mesh is 2×2 shifted for structures and 3×3 shifted for energies, which are extrapolated from a Gaussian smearing of 0.2 eV. Each energy had a search for lower electronic states. rev-vdW-DF2's also tested for a magnet, and the other methods have spin only where it found one. Each layer is the lowest that was found with every copy whole and touching the slab, and with no atom of the slab over about 1.8 Å from its site. It has to repeat with the cell, so an order that doesn't fit is missed. Copies may not come within bonding distance, of about 1.25 single bonds, except by metal, Si or B atoms, or as bare P. Nothing here tests a layer against breaking up, or against a compound of the film.", "known_errors": ["Against 9 binding energies of H, O and small molecules on Ru, Rh and Ir, derived from measurements, the mean absolute error was 0.33 eV (29% of the mean size) in rev-vdW-DF2, 0.49 (43%) in r²SCAN+rVV10, 0.33 (29%) in optB88-vdW and 0.29 (25%) in RPBE. In rev-vdW-DF2, all of them were too strong. RPBE's error is mostly that of NH₃ and two alkanes, which it binds too weakly or not at all. In rev-vdW-DF2, 7 differences between them of over 0.2 eV (0.61 on average) were 25% off, and 100% had the right sign. So rev-vdW-DF2 missed our pass mark (0.2 eV and 25%, with differences under 50% off and 85% right in sign). Trends between faces are barely tested. No measured case had a halogen, a precursor or a large ligand, or was on Mo or a compound.", "Against the 7 densest layers seen in vacuum on Ru and Rh, the mean absolute error was 0.10 of a layer (17% of the mean size) in rev-vdW-DF2, 0.14 (23%) in r²SCAN+rVV10, 0.10 (17%) in optB88-vdW and 0.08 (14%) in RPBE. Ours end where one more molecule binds by under 30 kT, partly at assumed temperatures, and Cl's and Br's were 56% and 31% too dense in rev-vdW-DF2, though slow sticking may limit the measured ones. Against 2 measured falls of binding with coverage on Ru, the mean absolute error was 0.18 eV (41% of the mean size) in rev-vdW-DF2, 0.15 (34%) in r²SCAN+rVV10, 0.18 (40%) in optB88-vdW and 0.07 (16%) in RPBE. So rev-vdW-DF2 met our pass mark (20% in the layers, and 0.2 eV and 50% in the falls). No measured case was of a large ligand, or on Mo or a compound.", "For 42 random fragments and faces, a search twice as long from another seed differed by 0.010 eV a copy on average over 216 counts (4% of their mean change with coverage), and 0.24 at worst, where no atom of the slab had moved by over 0.8 Å. Where one had, it was 0.037 eV a copy on average over 69 counts (11% of their mean change with coverage), and 0.23 at worst.", "In 54 random cases with no spin in the narrower cells, VASP's r²SCAN+rVV10 gave the changes in a copy's mean energy with coverage within 0.011 eV of this program's on average (2.4% of their mean size), and 0.05 eV at worst."], "search": "At each count the learned potential PET-MAD began 64 to 96 relaxations, of ordered and random arrangements and of changes to the lowest. Another learned potential also ranked the lowest, with short anneals. DFT relaxed up to 4 of each count, and a lower one may exist.", "reaction": "CH4(g) → C* + 2 H2(g)", "how_to_read": "A further copy's energy is the mean for those added since the row before. Structures have z from the clean slab's highest atom. Only the last listed copy vibrates, with everything else still, and it needn't be a typical one.", "clean_face_in_rev-vdW-DF2": {"sides_Å": [[10.39, 0.0], [-3.99, 9.59]], "repeats_of_its_smallest_cell": 12, "work_function_eV": 4.22, "highest_atoms_Å": "Ni 2.40 8.79 -1.36; Ni 4.79 7.19 -1.37; Ni 7.19 5.59 -1.36; Ni -1.60 7.99 -1.37; Ni 0.80 6.39 -1.37; Ni 3.20 4.79 -1.37; Ni 5.59 3.20 -1.37; Ni 7.99 1.60 -1.36; Ni -0.80 4.00 -1.36; Ni 1.60 2.40 -1.36; Ni 3.99 0.80 -1.37; Ni 0.00 0.00 -1.37; Al 2.80 6.79 0.00; Al 5.19 5.19 0.00; Al 7.59 3.59 0.00; Al -1.20 5.99 0.00; Al 1.20 4.40 0.00; Al 3.60 2.80 0.00; Al 5.99 1.20 0.00; Al 4.39 9.19 0.00; Al -0.40 2.00 0.00; Al 2.00 0.40 0.00; Al 0.40 8.39 0.00; Al 6.79 7.59 0.00"}, "layers": [{"copies": 1, "per_nm²": 1.0, "each_further_copy_eV": {"rev-vdW-DF2": 1.03, "r²SCAN+rVV10": 1.08, "optB88-vdW": 0.96, "RPBE": 1.34, "range": "0.38 eV, 34% of their mean size (0.12 eV without RPBE)", "signs": "agree"}, "in_rev-vdW-DF2": {"copies_by_their_bonds": {"C to 4 Al and 1 Ni": 1}, "bonds_to_the_slab_Å": {"C–Al": "2.02", "C–Ni": "2.21"}, "mean_bader_charge_e": -2.65, "work_function_eV": 4.24, "largest_move_of_a_slab_atom_Å": 0.3, "the_last_copy's_wavenumbers_cm-1": "400 572 573", "structure_Å": "C 2.40 8.79 0.54"}}, {"copies": 4, "per_nm²": 4.0, "each_further_copy_eV": {"rev-vdW-DF2": 1.44, "r²SCAN+rVV10": 1.49, "optB88-vdW": 1.37, "RPBE": 1.77, "range": "0.40 eV, 26% of their mean size (0.12 eV without RPBE)", "signs": "agree"}, "mean_of_all_copies_eV": {"rev-vdW-DF2": 1.33, "r²SCAN+rVV10": 1.38, "optB88-vdW": 1.27, "RPBE": 1.67}, "in_rev-vdW-DF2": {"copies_by_their_bonds": {"C to 4 Al and 1 Ni": 4}, "bonds_to_the_slab_Å": {"C–Al": "1.98 to 2.05", "C–Ni": "2.14"}, "to_the_nearest_other_copy_Å": "3.04", "mean_bader_charge_e": -2.6, "work_function_eV": 4.18, "largest_move_of_a_slab_atom_Å": 0.26, "the_last_copy's_wavenumbers_cm-1": "386 570 639", "structure_Å": "C 3.93 0.84 0.51; C -0.73 3.95 0.51; C 2.46 8.74 0.51; C 7.12 5.64 0.51"}}, {"copies": 6, "per_nm²": 6.0, "each_further_copy_eV": {"rev-vdW-DF2": 2.05, "r²SCAN+rVV10": 2.25, "optB88-vdW": 1.93, "RPBE": 2.42, "range": "0.49 eV, 23% of their mean size (0.32 eV without RPBE)", "signs": "agree"}, "mean_of_all_copies_eV": {"rev-vdW-DF2": 1.57, "r²SCAN+rVV10": 1.67, "optB88-vdW": 1.49, "RPBE": 1.92}, "in_rev-vdW-DF2": {"copies_by_their_bonds": {"C to 4 Al and 1 Ni": 6}, "bonds_to_the_slab_Å": {"C–Al": "1.94 to 2.06", "C–Ni": "2.04 to 2.10"}, "to_the_nearest_other_copy_Å": "3.05", "mean_bader_charge_e": -2.61, "work_function_eV": 4.25, "largest_move_of_a_slab_atom_Å": 0.35, "the_last_copy's_wavenumbers_cm-1": "380 625 667", "structure_Å": "C 4.01 0.98 0.51; C -0.64 4.08 0.51; C 2.38 8.61 0.51; C 7.86 1.68 0.47; C -1.47 7.91 0.47; C 7.03 5.50 0.51"}}, {"copies": 8, "per_nm²": 8.0, "each_further_copy_eV": {"rev-vdW-DF2": 1.99, "r²SCAN+rVV10": 2.2, "optB88-vdW": 1.85, "RPBE": 2.41, "range": "0.56 eV, 27% of their mean size (0.35 eV without RPBE)", "signs": "agree"}, "mean_of_all_copies_eV": {"rev-vdW-DF2": 1.68, "r²SCAN+rVV10": 1.81, "optB88-vdW": 1.58, "RPBE": 2.04}, "in_rev-vdW-DF2": {"copies_by_their_bonds": {"C to 4 Al and 1 Ni": 6, "C to 3 Al and 1 Ni": 1, "C to 3 Al and 2 Ni": 1}, "bonds_to_the_slab_Å": {"C–Al": "1.91 to 2.23", "C–Ni": "2.00 to 2.16"}, "to_the_nearest_other_copy_Å": "3.07 to 3.19", "mean_bader_charge_e": -2.57, "work_function_eV": 4.32, "largest_move_of_a_slab_atom_Å": 0.75, "the_last_copy_is_bonded": "C to 3 Al and 2 Ni", "the_last_copy's_wavenumbers_cm-1": "307 479 775", "structure_Å": "C 0.89 6.40 0.55; C 4.58 7.00 0.52; C -3.93 9.44 0.47; C 1.67 2.51 0.55; C 7.58 5.92 0.61; C 5.43 3.27 0.59; C 2.40 9.19 0.48; C 8.44 2.50 0.14"}}, {"copies": 9, "per_nm²": 9.0, "mean_of_all_copies_eV": {"rev-vdW-DF2": 1.7, "r²SCAN+rVV10": 1.82, "optB88-vdW": 1.59, "RPBE": 2.08}, "in_rev-vdW-DF2": {"copies_by_their_bonds": {"C to 4 Al and 1 Ni": 5, "C to 3 Al and 1 Ni": 2, "C to 3 Al and 2 Ni": 2}, "bonds_to_the_slab_Å": {"C–Al": "1.89 to 2.13", "C–Ni": "2.01 to 2.14"}, "to_the_nearest_other_copy_Å": "3.04 to 3.19", "mean_bader_charge_e": -2.56, "work_function_eV": 4.33, "largest_move_of_a_slab_atom_Å": 0.82, "the_last_copy_is_bonded": "C to 3 Al and 1 Ni", "the_last_copy's_wavenumbers_cm-1": "332 657 782", "structure_Å": "C 2.21 8.18 0.56; C 7.12 5.48 0.59; C 5.60 8.75 0.05; C 7.83 1.65 0.57; C -1.53 8.09 0.50; C 4.15 1.03 0.55; C 3.31 4.66 0.57; C 0.33 5.34 0.05; C 1.10 1.99 0.57"}}, {"copies": 10, "per_nm²": 10.0, "mean_of_all_copies_eV": {"rev-vdW-DF2": 1.91, "r²SCAN+rVV10": 2.06, "optB88-vdW": 1.8, "RPBE": 2.32}, "in_rev-vdW-DF2": {"copies_by_their_bonds": {"C to 4 Al and 1 Ni": 6, "C to 3 Al and 1 Ni": 2, "C to 3 Al and 2 Ni": 2}, "bonds_to_the_slab_Å": {"C–Al": "1.87 to 2.12", "C–Ni": "1.86 to 2.12"}, "to_the_nearest_other_copy_Å": "2.75 to 3.17", "mean_bader_charge_e": -2.54, "work_function_eV": 4.29, "largest_move_of_a_slab_atom_Å": 0.85, "the_last_copy_is_bonded": "C to 4 Al and 1 Ni", "the_last_copy's_wavenumbers_cm-1": "358 728 828", "structure_Å": "C -0.11 -0.17 0.08; C 4.45 1.17 0.58; C -0.63 4.56 0.58; C -1.63 8.01 0.58; C 6.35 4.06 0.04; C 8.02 1.58 0.58; C 1.31 7.43 0.04; C 4.79 7.19 0.67; C 3.09 4.64 0.50; C 1.44 2.16 0.51"}}, {"copies": 12, "per_nm²": 12.1, "mean_of_all_copies_eV": {"rev-vdW-DF2": 2.26, "r²SCAN+rVV10": 2.43, "optB88-vdW": 2.18, "RPBE": 2.63}, "in_rev-vdW-DF2": {"copies_by_their_bonds": {"C to 4 Al and 1 Ni": 12}, "bonds_to_the_slab_Å": {"C–Al": "2.04", "C–Ni": "1.96"}, "to_the_nearest_other_copy_Å": "2.88", "mean_bader_charge_e": -2.23, "work_function_eV": 4.26, "largest_move_of_a_slab_atom_Å": 0.38, "the_last_copy's_wavenumbers_cm-1": "389 598 599", "structure_Å": "C 7.99 1.60 0.42; C 7.19 5.59 0.42; C 3.99 0.80 0.42; C -0.80 3.99 0.42; C 1.60 2.40 0.42; C 4.79 7.19 0.41; C 2.40 8.79 0.42; C 0.00 0.00 0.42; C -1.60 7.99 0.42; C 0.80 6.39 0.42; C 5.59 3.20 0.41; C 3.20 4.79 0.42"}}], "denser_layers": "With 13 copies PET-MAD's relaxations left no such layer: two copies came within bonding distance (32 starts). DFT didn't try that count. So the last row is where the search ended, and a real layer may saturate before or after it.", "lower_structures": ["In rev-vdW-DF2, with 10 in the cell, a start in which two copies came within bonding distance ended 1.53 eV a cell lower, so that layer is at best metastable."], "whether_the_methods_agree_on_further_copies": {"margin_eV": 0.05, "on_each_member's_sign": {"agree": 4, "disagree": 0}, "on_each_pair's_order": {"agree": 5, "disagree": 0, "too_close_to_tell": 1}}, "doubts": ["Some of these results are doubtful; see the notes after them."], "notes_on_the_results": {"doubts": ["With 9, 10 in the cell, atoms of the slab move by up to 0.8 Å, which the listed structures don't show. So those energies include a lifting of atoms or a rebuilding of the face, which wasn't searched for itself. They can lie several eV a cell above the lowest, so no further copy's energy is listed between such a row and the next."]}, "run_times": ["a search for a fragment's layers with the learned potential PET-MAD (98 atoms): 1,364 s on 16 vCPUs (AMD EPYC).", "anneals by molecular dynamics, and relaxations with a learned potential, and not DFT, 7 runs (85 to 96 atoms): 82 to 162 s each on one shared H100.", "relaxations with a learned potential, and not DFT, 7 runs (85 to 96 atoms): 1 to 4 s each on one shared H100.", "rev-vdW-DF2 relaxation of a slab in our DFT code, 24 runs (84 to 96 atoms): 35 to 378 s each on 16 vCPUs (AMD EPYC, Intel Xeon).", "rev-vdW-DF2 single point on a slab in our DFT code, with a search for lower electronic states, 9 runs (84 to 96 atoms): 33 to 665 s each on 16 vCPUs (AMD EPYC, Intel Xeon).", "r²SCAN+rVV10 single point on a slab in our DFT code, with a search for lower electronic states, 8 runs (84 to 96 atoms): 96 to 222 s each on 16 vCPUs (AMD EPYC, Intel Xeon).", "optB88-vdW single point on a slab in our DFT code, with a search for lower electronic states, 8 runs (84 to 96 atoms): 30 to 119 s each on 16 vCPUs (AMD EPYC, Intel Xeon).", "RPBE single point on a slab in our DFT code, with a search for lower electronic states, 8 runs (84 to 96 atoms): 23 to 62 s each on 16 vCPUs (AMD EPYC, Intel Xeon).", "rev-vdW-DF2 force constants of an adsorbate by finite differences in our DFT code, 7 runs (85 to 96 atoms): 61 to 287 s each on 16 vCPUs (AMD EPYC, Intel Xeon)."]}